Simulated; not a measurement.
{"formula": "YbTl", "space_group": "Pm-3m", "property": "vacancy", "of": {"defect": "Yb vacancy", "charge": 0}, "method": {"name": "r²SCAN supercell, relaxed in a fixed cell", "program": "dft", "known_error": "In 25 pure metals the vacancy's energy was 0.3 eV from the measured one on average and up to 1.1 eV off; no alloy or metallic compound was checked, and of magnetic compounds only two oxides, whose O vacancies were 0.3 and 0.9 eV too high."}, "notes": ["It is in a supercell of 54 atoms that repeats every 11.4 Å.", "Without a U, a semilocal functional misjudges the 4f shell of Yb. So a vacancy that changes the number of 4f electrons may be 1 eV or more off, and in an oxide one that adds to them is probably too cheap.", "In the compound the chemical potential of Yb is at most its element's, and wherever it is lower, the vacancy costs less by as much.", "The values leave out spin–orbit coupling.", "The remaining notes are on the crystal's structure and ground state.", "r²SCAN binds trivalent Yb too weakly, by about 0.6 eV for each Yb atom beyond its usual error, and divalent YbCl₂ by 0.4, in our tests against measurement. It also puts Yb's filled 4f levels too high, which narrows the gap of a compound of divalent Yb or closes it."], "caution": "Some of these results are doubtful; see the notes after them.", "structure": {"cell": {"a": 3.8}, "sites": [["Yb", "1a", 0, 0, 0], ["Tl", "1b", 0.5, 0.5, 0.5]], "relaxed_in": "r²SCAN", "starting_structure": "a measured one from the Crystallography Open Database"}, "values": {"formation_energy_with_its_atom_put_in_its_element_eV": 1.72, "the_same_with_no_atom_moved_eV": 1.83, "element_as": "fcc Yb (space group Fm-3m)", "change_of_net_moment_muB": 0.0}, "ground_state": {"method": "r²SCAN", "program": "dft", "energy_above_hull_meV_per_atom": 0, "magnetic_order": "none"}, "notes_on_the_results": {"notes": ["The energy with no atom moved is rough, since it adds the gain by relaxing as found on the relaxation's coarser k-points.", "Relaxing moves the nearest atoms: 8 Tl by 0.15 Å inwards; 6 Yb by under 0.01 Å.", "The final run's finer k-points raised the vacancy's energy by 0.09 eV, which is included. A learned potential (PET-OMat) gave DFT its first guess, and found no other low minimum by pushing the atoms around this vacancy.", "The remaining notes are on the crystal's structure and ground state.", "Spin–orbit coupling takes the ground state's density of states at the Fermi level from 0.71 to 1.44 per eV per atom. So large a change may come from a sharp peak, and is then unreliable."]}, "run_times": {"this_property": ["The learned potential PET-OMat, relaxations of a supercell with a vacancy (53 atoms, 1 defect position): 32 s on 16 vCPUs (AMD EPYC).", "r²SCAN relaxation in a fixed cell, 2 runs (3×3×3 k-mesh, 3 steps): 20 s (53 atoms) and 20 s (54 atoms) on 16 vCPUs.", "r²SCAN single point, 4 runs (53 atoms): from 19 s (3×3×3 k-mesh) to 37 s (5×5×5 k-mesh) on 16 vCPUs, summing to 2.0 min.", "r²SCAN single point, 2 runs (2 atoms): 5 s (9×9×9 k-mesh) and 6 s (15×15×15 k-mesh) on 4 vCPUs (Intel Xeon).", "Together these used 51 vCPU-minutes.", "Its runs, timed or not, include those on the perfect crystal, but not any shared ones behind its element's energy."]}}